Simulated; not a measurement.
{"formula": "C19H13Cl2NO2S", "space_group": "P-1", "property": "effective masses", "method": {"name": "r²SCAN+rVV10 without spin–orbit coupling or phonons, as the bare bands' conductivity masses, averaged over each edge's carriers at 300 K", "program": "The DFT code and BoltzTraP2 26.3.1"}, "notes": ["A carrier's mass is the harmonic mean over directions.", "The distance to the next band is the least at one k-point, among the states within 0.1 eV of the edge.", "A density-of-states mass gives the effective density of states at 300 K, and can lie under the conductivity mass where a band isn't parabolic.", "Values are capped at 50 mₑ. A heavier mass is only rough, and the interpolation's noise can make it far too light.", "Coordinates of k are in the reciprocal axes of the conventional cell.", "The remaining notes are on the crystal's structure and ground state.", "In a crystal of molecules, the gap in r²SCAN+rVV10 was typically 35 to 45% narrower than by G₀W₀ in our tests."], "values": {"electron_mass_mₑ": 8.1, "electron_masses_by_direction_mₑ": {"at 11° from a": 4.6, "at 16° from b": 7.0, "normal to the ab plane": "over 50"}, "electron_density_of_states_mass_mₑ": 6.2, "effective_density_of_conduction_states_at_300_K_per_cm3": 3.9e+20, "conduction_bottom_at": "zone-boundary point k = (0.5, 0, 0.5)", "distance_to_the_next_conduction_band_eV": 0.02, "hole_mass_mₑ": "over 50", "hole_masses_by_direction_mₑ": {"at 19° from the normal to the ac plane": 33, "at 9° from [101]": "over 50", "at 29° from [10−1]": "over 50"}, "hole_density_of_states_mass_mₑ": 13, "effective_density_of_valence_states_at_300_K_per_cm3": 1.1e+21, "valence_top_at": "zone-boundary point k = (0, 0.5, 0.5)", "distance_to_the_next_valence_band_eV": 0.1}, "structure": {"cell": {"a": 8.071, "b": 8.416, "c": 13.194, "alpha": 71.59, "beta": 77.32, "gamma": 85.24}, "sites": [["C", "2i", 0.0022, 0.3948, 0.3332], ["C", "2i", 0.0598, 0.4108, 0.8673], ["C", "2i", 0.0813, 0.4824, 0.1375], ["C", "2i", 0.1397, 0.4993, 0.6706], ["C", "2i", 0.1141, 0.3844, 0.2381], ["C", "2i", 0.1696, 0.4019, 0.7718], ["C", "2i", 0.189, 0.8457, 0.2101], ["C", "2i", 0.2009, 0.9618, 0.2633], ["C", "2i", 0.2159, 0.9677, 0.6765], ["C", "2i", 0.2321, 0.8899, 0.097], ["C", "2i", 0.2541, 0.1239, 0.2032], ["C", "2i", 0.2538, 0.2053, 0.382], ["C", "2i", 0.2579, 0.2569, 0.2567], ["C", "2i", 0.2905, 0.0499, 0.0369], ["C", "2i", 0.3011, 0.1661, 0.0897], ["C", "2i", 0.4102, 0.776, 0.7843], ["C", "2i", 0.4123, 0.3187, 0.3594], ["C", "2i", 0.4405, 0.7902, 0.6019], ["C", "2i", 0.4366, 0.3382, 0.2363], ["H", "2i", 0.0819, 0.3319, 0.9459], ["H", "2i", 0.1418, 0.9562, 0.7579], ["H", "2i", 0.1465, 0.7201, 0.2574], ["H", "2i", 0.1664, 0.4789, 0.0624], ["H", "2i", 0.1671, 0.9255, 0.3517], ["H", "2i", 0.2241, 0.4918, 0.5962], ["H", "2i", 0.138, 0.9391, 0.6269], ["H", "2i", 0.2238, 0.8001, 0.0552], ["H", "2i", 0.2644, 0.0948, 0.6382], ["H", "2i", 0.2792, 0.3183, 0.7756], ["H", "2i", 0.2842, 0.0742, 0.4203], ["H", "2i", 0.3297, 0.0823, 0.9489], ["H", "2i", 0.3496, 0.2897, 0.0431], ["O", "2i", 0.344, 0.8001, 0.8693], ["O", "2i", 0.4075, 0.8288, 0.512], ["N", "2i", 0.3563, 0.8483, 0.6864], ["S", "2i", 0.0538, 0.2601, 0.4545], ["Cl", "2i", 0.3843, 0.4994, 0.3995], ["Cl", "2i", 0.4724, 0.5367, 0.1396]], "relaxed_in": "r²SCAN+rVV10", "starting_structure": "a measured one from the Crystallography Open Database"}, "ground_state": {"method": "r²SCAN+rVV10", "program": "dft", "energy_above_hull_meV_per_atom": 267, "magnetic_order": "none"}, "notes_on_the_results": {"notes": ["Electrons, whose edge lies at the zone-boundary point k = (0.5, 0, 0.5): 4.60 mₑ at 11° from a, 6.95 at 16° from b and 120 normal to the ab plane, with a harmonic mean of 8.12. Their density-of-states mass, with all bands and valleys, is 6.23 mₑ. At the edge's own wavevector, the next band lies 0.24 eV higher. Among the states within 0.1 eV of the edge, that vertical distance falls to about 0.02 eV.", "Holes, whose edge lies at the zone-boundary point k = (0, 0.5, 0.5): 32.9 mₑ at 19° from the normal to the ac plane, 53 at 9° from [101] and 100 at 29° from [10−1], with a harmonic mean of 51. Their density-of-states mass, with all bands and valleys, is 12.6 mₑ. At the edge's own wavevector, the next band lies 0.20 eV lower. Among the states within 0.1 eV of the edge, that vertical distance falls to about 0.10 eV.", "The remaining notes are on the crystal's structure and ground state.", "Its volume ends 6% smaller than in the measured structure from which it began. The calculation leaves out thermal and zero-point expansion."], "on_the_method": {"known_error": "We have no test on crystals of molecules or on bands as narrow as its electrons' and holes', whose masses depend strongly on the functional, and whose real carriers often hop as small polarons."}}, "run_times": {"this_property": ["r²SCAN+rVV10 single point with band energies, 6 runs (76 atoms, 12 k-points): from 11 s (bands at 2 k-points) to 1.9 min (bands at 320 k-points) on 16 vCPUs, summing to 5.1 min.", "BoltzTraP2, band interpolation and Boltzmann transport (76 atoms, 6 bands, 197 irreducible k-points): 4 s on 4 vCPUs (AMD EPYC).", "Together these used 82 vCPU-minutes."]}}